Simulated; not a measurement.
{"formula": "MgPtAuZn", "space_group": "F-43m", "property": "Mössbauer parameters", "of": {"nucleus": "197Au"}, "method": {"name": "r²SCAN", "program": "dft", "known_error": "In our tests on ten salts, and no alloy, its splittings missed the measured ones by 0.4 mm/s on average, and by as much where they were small."}, "notes": ["The parameters are for atoms at rest. They are calculated with harder PAW data than usual. Velocities are for the γ ray of 77.3 keV.", "The values leave out spin–orbit coupling."], "structure": {"cell": {"a": 6.289}, "sites": [["Mg", "4a", 0, 0, 0], ["Pt", "4c", 0.25, 0.25, 0.25], ["Au", "4d", 0.75, 0.75, 0.75], ["Zn", "4b", 0.5, 0.5, 0.5]], "relaxed_in": "r²SCAN", "starting_structure": "a calculated one from the Alexandria database"}, "values": {"sites": {"Au": {"isomer_shift_mm_per_s": null, "quadrupole_splitting_mm_per_s": 0}}}, "ground_state": {"method": "r²SCAN", "program": "dft", "energy_above_hull_meV_per_atom": 56, "magnetic_order": "none"}, "notes_on_the_results": {"notes": ["At Au the isomer shift comes out as +2.37 mm/s.", "By Löwdin's projections, Au's d orbitals hold 9.80 electrons. These counts move charge from anions to cations, so they compare only between sites with like neighbours, and to about 0.03 electron.", "The isomer shift is against a source in Pt, from the density at the nucleus by a straight line that is fitted to the measured shifts of 12 sites. It misses those by nearly a fifth of their range, so the shift isn't given as a value."]}, "run_times": {"this_property": ["r²SCAN single point with electric field gradients, 2 runs (4 atoms, 800 eV cutoff): 51 s (18×18×18 k-mesh) and 1.9 min (25×25×25 k-mesh) on 4 vCPUs (Intel Xeon).", "r²SCAN single point (4 atoms, 15×15×15 k-mesh): 20 s on 4 vCPUs (Intel Xeon).", "Together these used 12 vCPU-minutes."]}}